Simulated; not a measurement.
{"formula": "AuBr", "space_group": "P4_2/ncm", "property": "spin–orbit splittings at the band edges", "method": {"name": "r²SCAN with spin–orbit coupling", "program": "dft", "known_error": "In our tests on 11 semiconductors with no atom heavier than tellurium, r²SCAN's split-off energies were typically 5% under the measured ones (in Carrier and Wei, arXiv:cond-mat/0403409), while its gaps are usually too narrow, and its spin splittings have had only one test against measurement (Sakano et al., arXiv:1205.3005)."}, "notes": ["The bands, and so the gap, were made self-consistent with spin–orbit coupling, with no atom moved.", "The crystal has an inversion, which with time reversal keeps every level twofold, so no band's spins are split.", "The remaining notes are on the crystal's structure and ground state.", "In our tests on compounds of Rh, Ir, Pd, Pt or Au with oxygen or a halogen, the gap in r²SCAN+rVV10 was typically 30 to 50% narrower than HSE06's, which may itself be too wide."], "structure": {"origin_choice": 2, "cell": {"a": 4.156, "c": 12.6}, "sites": [["Au", "4c", 0, 0, 0.5], ["Br", "4e", 0.25, 0.25, 0.1584]], "relaxed_in": "r²SCAN+rVV10", "starting_structure": "a measured one from the Crystallography Open Database"}, "values": {"r²SCAN_gap_without_the_coupling_eV": 1.83, "r²SCAN_gap_with_the_coupling_eV": 1.75, "valence_top_at": "A", "conduction_bottom_at": "Γ", "valence_spin_splitting_meV": 0, "valence_spin_splitting_coefficient_α_eV_Å": 0, "conduction_spin_splitting_meV": 0, "conduction_spin_splitting_coefficient_α_eV_Å": 0}, "ground_state": {"method": "r²SCAN+rVV10", "program": "dft", "energy_above_hull_meV_per_atom": 8, "magnetic_order": "none"}, "notes_on_the_results": {"notes": ["Without the coupling, neither edge is a threefold level that lies clear of the other bands, so no split-off energy is given.", "The remaining notes are on the crystal's structure and ground state.", "An estimate puts this formula's other structure higher. It rests on a stored DFT result in the DFT code's r²SCAN+D4, shifted by a fit to the scale of the DFT code's r²SCAN+rVV10. Only the shift depends on a structure that a learned potential relaxed."]}, "run_times": {"this_property": ["r²SCAN single point, 2 runs (8 atoms): 7 s (50 k-points) and 8 s (243 k-points) on 4 vCPUs (AMD EPYC).", "r²SCAN single point with band energies, 6 runs (8 atoms, 50 k-points): from 5 s to 7 s (both of those: bands at 6 k-points) on 4 vCPUs (AMD EPYC), summing to 36 s.", "r²SCAN+SOC single point with band energies (8 atoms, 50 k-points, with a search for the band edges over many further k-points): 11 s on 16 vCPUs (AMD EPYC).", "Together these used 6.3 vCPU-minutes."]}}